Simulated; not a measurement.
{"layers_of": "Co", "formula": "Co", "series": "Only the coverage changes.", "face": "CoSi₂(110)", "about": "Part of a network of reactions for the thermal atomic layer deposition of CoSi2 on itself. The slab was cut from the crystal at rev-vdW-DF2's lattice (a = 5.349 Å), and is 7.6 Å thick, with its lowest 60% of atoms held and Co and Si outermost. In rev-vdW-DF2 its surface energy is 16% above that of the lowest face that was tried, (111), at chemical potentials midway between those of the film's equilibria with its two neighbouring solids. In rev-vdW-DF2's tests of this slab with Cl, CO and an adatom, a finer k-mesh than the energies' moved an energy of adsorption by up to 0.03 eV (1.8%), a wider cell (where the site was the same) by 0.02 eV (1.3%), and more held layers by 0.03 eV (1.8%), where the percentages are of those energies' mean size.", "method": "Plane-wave PAW DFT in our DFT code. rev-vdW-DF2 made the structures and vibrations, from starts that learned potentials proposed, and r²SCAN+rVV10, optB88-vdW and RPBE are single points on those structures. optB88-vdW is close kin to rev-vdW-DF2, so their agreement shows little. RPBE has no dispersion, so it binds large fragments too weakly, to the slab and to each other. A star marks what is adsorbed. Energies are electronic, with no zero-point energy unless they say so. PET-MAD ran with D3 dispersion. The slab is Co30Si60, with its lowest 54 atoms held, in a cell of 1.21 nm² by 22.5 Å, with a dipole correction. Its k-mesh is 2×2 shifted for structures and 3×3 shifted for energies, which are extrapolated from a Gaussian smearing of 0.2 eV. Each energy had a search for lower electronic states. rev-vdW-DF2's also tested for a magnet, and the other methods have spin only where it found one. But r²SCAN+rVV10, which favours magnets, was tried with spin on this layer in any case. Each layer is the lowest that was found with every copy whole and touching the slab, and with no atom of the slab over about 1.8 Å from its site. It has to repeat with the cell, so an order that doesn't fit is missed. Copies may not come within bonding distance, of about 1.25 single bonds, except by metal, Si or B atoms, or as bare P. Nothing here tests a layer against breaking up, or against a compound of the film.", "known_errors": ["Against 9 binding energies of H, O and small molecules on Ru, Rh and Ir, derived from measurements, the mean absolute error was 0.33 eV (29% of the mean size) in rev-vdW-DF2, 0.49 (43%) in r²SCAN+rVV10, 0.33 (29%) in optB88-vdW and 0.29 (25%) in RPBE. In rev-vdW-DF2, all of them were too strong. RPBE's error is mostly that of NH₃ and two alkanes, which it binds too weakly or not at all. In rev-vdW-DF2, 7 differences between them of over 0.2 eV (0.61 on average) were 25% off, and 100% had the right sign. So rev-vdW-DF2 missed our pass mark (0.2 eV and 25%, with differences under 50% off and 85% right in sign). Trends between faces are barely tested. No measured case had a halogen, a precursor or a large ligand, or was on Mo or a compound.", "Against the 7 densest layers seen in vacuum on Ru and Rh, the mean absolute error was 0.10 of a layer (17% of the mean size) in rev-vdW-DF2, 0.14 (23%) in r²SCAN+rVV10, 0.10 (17%) in optB88-vdW and 0.08 (14%) in RPBE. Ours end where one more molecule binds by under 30 kT, partly at assumed temperatures, and Cl's and Br's were 56% and 31% too dense in rev-vdW-DF2, though slow sticking may limit the measured ones. Against 2 measured falls of binding with coverage on Ru, the mean absolute error was 0.18 eV (41% of the mean size) in rev-vdW-DF2, 0.15 (34%) in r²SCAN+rVV10, 0.18 (40%) in optB88-vdW and 0.07 (16%) in RPBE. So rev-vdW-DF2 met our pass mark (20% in the layers, and 0.2 eV and 50% in the falls). No measured case was of a large ligand, or on Mo or a compound.", "For 42 random fragments and faces, a search twice as long from another seed differed by 0.010 eV a copy on average over 216 counts (4% of their mean change with coverage), and 0.24 at worst, where no atom of the slab had moved by over 0.8 Å. Where one had, it was 0.037 eV a copy on average over 69 counts (11% of their mean change with coverage), and 0.23 at worst.", "In 54 random cases with no spin in the narrower cells, VASP's r²SCAN+rVV10 gave the changes in a copy's mean energy with coverage within 0.011 eV of this program's on average (2.4% of their mean size), and 0.05 eV at worst."], "search": "At each count the learned potential PET-MAD began 64 to 80 relaxations, of ordered and random arrangements and of changes to the lowest. Another learned potential also ranked the lowest, with short anneals. DFT relaxed up to 4 of each count, and a lower one may exist.", "reaction": "Co(solid) → Co*", "how_to_read": "A further copy's energy is the mean for those added since the row before. Structures have z from the clean slab's highest atom. Only the last listed copy vibrates, with everything else still, and it needn't be a typical one.", "clean_face_in_rev-vdW-DF2": {"sides_Å": [[11.35, 0.0], [-3.78, 10.7]], "repeats_of_its_smallest_cell": 6, "work_function_eV": 5.09, "highest_atoms_Å": "Co 0.63 6.24 -1.92; Co 5.67 8.02 -1.92; Co 1.89 2.67 -1.93; Co 6.94 4.46 -1.93; Co -0.63 9.81 -1.93; Co 8.20 0.89 -1.92; Si 1.27 8.47 -1.87; Si 6.31 10.26 -1.87; Si 2.53 4.91 -1.87; Si 7.57 6.69 -1.87; Si 3.79 1.34 -1.87; Si 8.84 3.12 -1.87; Si -1.27 7.58 -1.87; Si 3.77 9.36 -1.87; Si -0.01 4.01 -1.87; Si 5.03 5.79 -1.87; Si 1.25 0.44 -1.87; Si 6.29 2.23 -1.87; Co -2.52 7.13 0.00; Co 2.52 8.92 0.00; Co -1.26 3.57 0.00; Co 3.78 5.35 0.00; Co 0.00 0.00 0.00; Co 5.04 1.78 0.00; Si -0.63 5.80 -0.04; Si 4.41 7.58 -0.04; Si 0.64 2.23 -0.03; Si 5.68 4.01 -0.04; Si -1.88 9.37 -0.03; Si 6.94 0.45 -0.04; Si 1.89 6.68 -0.04; Si 6.93 8.47 -0.04; Si 3.15 3.12 -0.03; Si 8.19 4.90 -0.03; Si 0.62 10.25 -0.03; Si 9.45 1.33 -0.04"}, "layers": [{"copies": 1, "per_nm²": 0.8, "each_further_copy_eV": {"rev-vdW-DF2": -1.18, "r²SCAN+rVV10": -1.08, "optB88-vdW": -1.07, "RPBE": -1.26, "range": "0.19 eV, 17% of their mean size (0.11 eV without RPBE)", "signs": "agree"}, "in_rev-vdW-DF2": {"copies_by_their_bonds": {"Co to 4 Co and 6 Si": 1}, "bonds_to_the_slab_Å": {"Co–Co": "2.61 to 2.64", "Co–Si": "2.33 to 2.37"}, "mean_bader_charge_e": -0.25, "work_function_eV": 5.11, "largest_move_of_a_slab_atom_Å": 0.1, "the_last_copy's_wavenumbers_cm-1": "207 211 218", "structure_Å": "Co 0.00 8.02 -0.07"}}, {"copies": 3, "per_nm²": 2.5, "each_further_copy_eV": {"rev-vdW-DF2": -1.23, "r²SCAN+rVV10": -1.22, "optB88-vdW": -1.07, "RPBE": -1.2, "range": "0.16 eV, 14% of their mean size (0.16 eV without RPBE)", "signs": "agree"}, "mean_of_all_copies_eV": {"rev-vdW-DF2": -1.21, "r²SCAN+rVV10": -1.17, "optB88-vdW": -1.07, "RPBE": -1.22}, "in_rev-vdW-DF2": {"copies_by_their_bonds": {"Co to 4 Co and 6 Si": 3}, "bonds_to_the_slab_Å": {"Co–Co": "2.60", "Co–Si": "2.31"}, "to_the_nearest_other_copy_Å": "3.78", "mean_bader_charge_e": -0.42, "work_function_eV": 4.99, "largest_move_of_a_slab_atom_Å": 0.28, "the_last_copy's_wavenumbers_cm-1": "222 242 258", "structure_Å": "Co 1.26 4.46 -0.10; Co 0.00 8.02 -0.10; Co 2.52 0.89 -0.10"}}, {"copies": 6, "per_nm²": 4.9, "each_further_copy_eV": {"rev-vdW-DF2": -0.9, "r²SCAN+rVV10": -0.74, "optB88-vdW": -0.79, "RPBE": -0.97, "range": "0.23 eV, 27% of their mean size (0.16 eV without RPBE)", "signs": "agree"}, "mean_of_all_copies_eV": {"rev-vdW-DF2": -1.06, "r²SCAN+rVV10": -0.95, "optB88-vdW": -0.93, "RPBE": -1.09}, "in_rev-vdW-DF2": {"copies_by_their_bonds": {"Co to 4 Co and 6 Si": 6}, "bonds_to_the_slab_Å": {"Co–Co": "2.60 to 2.68", "Co–Si": "2.30 to 2.33"}, "to_the_nearest_other_copy_Å": "3.78", "mean_bader_charge_e": -0.4, "work_function_eV": 5.02, "largest_move_of_a_slab_atom_Å": 0.22, "the_last_copy's_wavenumbers_cm-1": "210 223 245", "structure_Å": "Co 1.26 4.46 -0.09; Co 0.00 8.02 -0.09; Co 2.52 0.89 -0.09; Co 5.04 9.81 -0.09; Co 6.30 6.24 -0.09; Co 7.57 2.67 -0.09"}}, {"copies": 9, "per_nm²": 7.4, "each_further_copy_eV": {"rev-vdW-DF2": 1.23, "r²SCAN+rVV10": 1.15, "optB88-vdW": 1.21, "RPBE": 1.15, "range": "0.08 eV, 7% of their mean size (0.08 eV without RPBE)", "signs": "agree"}, "mean_of_all_copies_eV": {"rev-vdW-DF2": -0.29, "r²SCAN+rVV10": -0.25, "optB88-vdW": -0.22, "RPBE": -0.35}, "in_rev-vdW-DF2": {"copies_by_their_bonds": {"Co to 4 Co and 6 Si": 5, "Co to 2 Si": 2, "Co to 3 Co and 6 Si": 1, "Co to 1 Co and 2 Si": 1}, "bonds_to_the_slab_Å": {"Co–Co": "2.31 to 2.71", "Co–Si": "2.19 to 2.58"}, "to_the_nearest_other_copy_Å": "2.28 to 3.79", "contacts_of_bonding_length_between_copies": {"Co–Co": 7}, "mean_bader_charge_e": -0.3, "work_function_eV": 4.59, "moment_of_the_cell_μB": 4.58, "largest_move_of_a_slab_atom_Å": 0.28, "the_last_copy_is_bonded": "Co to 1 Co and 2 Si", "the_last_copy's_wavenumbers_cm-1": "166 192 196", "structure_Å": "Co 1.24 4.45 -0.09; Co 0.06 8.05 -0.10; Co 2.53 0.90 -0.09; Co 5.05 9.82 -0.04; Co 6.08 6.16 0.01; Co 7.58 2.67 -0.04; Co 6.98 4.48 1.63; Co 5.72 8.04 1.63; Co 7.55 6.68 1.76"}}, {"copies": 12, "per_nm²": 9.9, "mean_of_all_copies_eV": {"rev-vdW-DF2": -0.01, "r²SCAN+rVV10": 0.02, "optB88-vdW": 0.04, "RPBE": -0.07}, "in_rev-vdW-DF2": {"copies_by_their_bonds": {"Co to 4 Co and 6 Si": 4, "Co to 1 Co and 2 Si": 3, "Co to 3 Co and 6 Si": 2, "Co to 2 Co and 2 Si": 1, "Co to 2 Si": 1, "Co to 1 Co and 1 Si": 1}, "bonds_to_the_slab_Å": {"Co–Co": "2.42 to 2.73", "Co–Si": "2.20 to 2.67"}, "to_the_nearest_other_copy_Å": "2.28 to 3.75", "contacts_of_bonding_length_between_copies": {"Co–Co": 14}, "mean_bader_charge_e": -0.25, "work_function_eV": 4.63, "moment_of_the_cell_μB": 9.52, "largest_move_of_a_slab_atom_Å": 0.86, "the_last_copy_is_bonded": "Co to 1 Co and 1 Si", "the_last_copy's_wavenumbers_cm-1": "147 167 183", "structure_Å": "Co 7.66 6.83 1.92; Co 6.23 6.17 -0.02; Co 9.44 5.31 2.12; Co 7.54 2.62 -0.07; Co 5.75 8.20 1.70; Co -1.54 7.61 1.90; Co 7.97 9.15 1.99; Co 4.96 9.76 -0.05; Co 1.28 4.46 -0.07; Co 2.58 0.95 -0.09; Co -0.02 8.03 -0.06; Co 6.09 10.49 1.90"}}, {"copies": 15, "per_nm²": 12.4, "mean_of_all_copies_eV": {"rev-vdW-DF2": 0.14, "r²SCAN+rVV10": 0.16, "optB88-vdW": 0.19, "RPBE": 0.08}, "in_rev-vdW-DF2": {"copies_by_their_bonds": {"Co to 4 Co and 6 Si": 5, "Co to 2 Si": 3, "Co to 1 Co and 2 Si": 3, "Co to 1 Co and 1 Si": 2, "Co to 3 Co and 6 Si": 1, "Co to 2 Co and 2 Si": 1}, "bonds_to_the_slab_Å": {"Co–Co": "2.37 to 2.77", "Co–Si": "2.19 to 2.85"}, "to_the_nearest_other_copy_Å": "2.28 to 3.76", "contacts_of_bonding_length_between_copies": {"Co–Co": 23}, "mean_bader_charge_e": -0.21, "work_function_eV": 4.64, "moment_of_the_cell_μB": 13.2, "largest_move_of_a_slab_atom_Å": 0.8, "the_last_copy_is_bonded": "Co to 1 Co and 2 Si", "the_last_copy's_wavenumbers_cm-1": "160 222 230", "structure_Å": "Co 5.81 8.33 1.84; Co 5.01 9.82 -0.03; Co 1.04 0.75 2.00; Co 7.60 6.86 1.95; Co 7.55 2.65 -0.05; Co -0.91 9.94 1.88; Co 2.57 0.93 -0.04; Co -1.47 7.61 2.04; Co 6.20 6.22 -0.02; Co 1.30 4.47 -0.08; Co 6.94 4.67 1.84; Co 9.30 5.27 1.89; Co 0.07 8.02 -0.02; Co 6.31 10.65 2.00; Co -3.22 9.19 1.90"}}, {"copies": 18, "per_nm²": 14.8, "mean_of_all_copies_eV": {"rev-vdW-DF2": 0.19, "r²SCAN+rVV10": 0.21, "optB88-vdW": 0.23, "RPBE": 0.13}, "in_rev-vdW-DF2": {"copies_by_their_bonds": {"Co to 1 Co and 1 Si": 6, "Co to 4 Co and 6 Si": 4, "Co to 2 Si": 3, "Co to 3 Co and 6 Si": 2, "Co to 1 Co and 2 Si": 2, "Co to 2 Co and 2 Si": 1}, "bonds_to_the_slab_Å": {"Co–Co": "2.37 to 2.73", "Co–Si": "2.18 to 2.58"}, "to_the_nearest_other_copy_Å": "2.27 to 2.93", "contacts_of_bonding_length_between_copies": {"Co–Co": 35}, "mean_bader_charge_e": -0.17, "work_function_eV": 4.8, "moment_of_the_cell_μB": 19.48, "largest_move_of_a_slab_atom_Å": 0.99, "the_last_copy_is_bonded": "Co to 1 Co and 1 Si", "the_last_copy's_wavenumbers_cm-1": "125 159 195", "structure_Å": "Co 0.14 3.69 1.89; Co 0.07 7.98 -0.11; Co 1.37 4.52 -0.04; Co 7.70 6.95 2.04; Co -1.16 10.16 1.99; Co 9.52 2.58 2.06; Co -3.33 9.32 2.06; Co 0.63 1.18 2.03; Co 6.24 6.19 0.00; Co 7.48 2.66 -0.04; Co 2.50 0.93 0.02; Co 5.76 8.39 1.90; Co 6.15 10.79 1.99; Co 4.99 9.81 -0.04; Co -1.41 7.72 1.93; Co 0.49 6.26 1.83; Co -1.71 5.29 1.92; Co 0.74 8.69 2.07"}}, {"copies": 21, "per_nm²": 17.3, "mean_of_all_copies_eV": {"rev-vdW-DF2": 0.23, "r²SCAN+rVV10": 0.23, "optB88-vdW": 0.27, "RPBE": 0.17}, "in_rev-vdW-DF2": {"copies_by_their_bonds": {"Co to 4 Co and 6 Si": 6, "Co to 1 Co and 1 Si": 5, "Co to 2 Si": 5, "Co to 2 Co and 2 Si": 3, "Co to 1 Co and 2 Si": 2}, "bonds_to_the_slab_Å": {"Co–Co": "2.38 to 2.79", "Co–Si": "2.25 to 2.83"}, "to_the_nearest_other_copy_Å": "2.32 to 2.83", "contacts_of_bonding_length_between_copies": {"Co–Co": 47}, "mean_bader_charge_e": -0.17, "work_function_eV": 4.92, "moment_of_the_cell_μB": 22.87, "largest_move_of_a_slab_atom_Å": 0.52, "the_last_copy_is_bonded": "Co to 2 Co and 2 Si", "the_last_copy's_wavenumbers_cm-1": "141 167 191", "structure_Å": "Co -1.11 7.32 1.98; Co 0.71 5.78 1.97; Co 10.66 1.76 1.93; Co 0.02 8.05 -0.10; Co 1.32 4.46 -0.04; Co 6.29 6.20 0.00; Co 8.34 8.85 1.92; Co 7.54 2.71 -0.06; Co 1.31 8.21 2.02; Co 1.48 2.99 2.02; Co -0.61 9.68 1.84; Co 5.97 7.86 1.98; Co 8.17 0.77 1.91; Co 1.27 0.51 2.05; Co 6.31 10.16 2.06; Co 2.53 0.89 -0.10; Co 5.00 9.81 -0.06; Co 3.85 9.18 2.04; Co 7.90 6.52 2.09; Co 3.47 1.34 2.08; Co 5.61 -0.12 1.95"}}, {"copies": 24, "per_nm²": 19.8, "mean_of_all_copies_eV": {"rev-vdW-DF2": 0.22, "r²SCAN+rVV10": 0.21, "optB88-vdW": 0.25, "RPBE": 0.16}, "in_rev-vdW-DF2": {"copies_by_their_bonds": {"Co to 1 Co and 1 Si": 8, "Co to 4 Co and 6 Si": 6, "Co to 2 Si": 5, "Co to 1 Co and 2 Si": 3, "Co to 2 Co and 2 Si": 2}, "bonds_to_the_slab_Å": {"Co–Co": "2.42 to 2.81", "Co–Si": "2.26 to 2.86"}, "to_the_nearest_other_copy_Å": "2.34 to 2.71", "contacts_of_bonding_length_between_copies": {"Co–Co": 61}, "mean_bader_charge_e": -0.14, "work_function_eV": 5.16, "moment_of_the_cell_μB": 28.83, "largest_move_of_a_slab_atom_Å": 0.81, "the_last_copy_is_bonded": "Co to 1 Co and 2 Si", "the_last_copy's_wavenumbers_cm-1": "145 159 194", "structure_Å": "Co 0.07 8.05 -0.07; Co 7.51 2.65 -0.01; Co 2.42 4.83 2.08; Co 6.38 10.07 2.03; Co 0.67 6.49 1.88; Co 3.11 7.17 1.90; Co -1.06 8.38 2.05; Co 4.87 5.54 2.13; Co 1.17 -0.12 2.08; Co 5.02 9.79 -0.06; Co 2.60 0.94 0.02; Co 5.58 7.79 1.90; Co 1.30 8.78 2.07; Co 10.68 1.78 1.87; Co 3.84 9.48 2.05; Co 1.28 4.46 -0.07; Co 8.84 3.66 2.04; Co 6.24 6.20 -0.08; Co 7.28 5.81 2.06; Co -1.72 6.07 2.24; Co -0.10 4.18 2.03; Co 8.37 1.12 1.96; Co 1.63 2.40 2.09; Co 7.97 8.13 2.26"}}, {"copies": 29, "per_nm²": 23.9, "mean_of_all_copies_eV": {"rev-vdW-DF2": 0.19, "r²SCAN+rVV10": 0.14, "optB88-vdW": 0.23, "RPBE": 0.16}, "in_rev-vdW-DF2": {"copies_by_their_bonds": {"Co to 1 Co and 2 Si": 8, "Co to 2 Co and 2 Si": 6, "Co to 4 Co and 6 Si": 6, "Co to 2 Si": 5, "Co to 1 Co and 1 Si": 4}, "bonds_to_the_slab_Å": {"Co–Co": "2.44 to 2.81", "Co–Si": "2.29 to 2.82"}, "to_the_nearest_other_copy_Å": "2.27 to 2.53", "contacts_of_bonding_length_between_copies": {"Co–Co": 84}, "mean_bader_charge_e": -0.13, "work_function_eV": 5.44, "moment_of_the_cell_μB": 36.47, "largest_move_of_a_slab_atom_Å": 0.35, "the_last_copy_is_bonded": "Co to 1 Co and 2 Si", "the_last_copy's_wavenumbers_cm-1": "155 168 227", "structure_Å": "Co 2.45 4.65 2.11; Co 1.33 0.70 2.11; Co 3.62 1.49 2.11; Co 0.17 3.86 2.11; Co -0.76 1.73 2.05; Co 4.54 3.62 2.05; Co 1.26 4.44 -0.06; Co 2.52 0.91 -0.06; Co -0.64 9.88 1.90; Co 0.64 6.16 1.90; Co 6.36 2.26 2.11; Co 8.76 3.09 2.11; Co 5.08 5.83 2.14; Co 6.27 10.22 2.14; Co 8.27 9.05 2.01; Co 9.56 5.30 1.98; Co 3.08 7.00 2.01; Co 1.79 10.75 1.98; Co 6.99 4.53 1.95; Co -1.21 7.60 2.11; Co 7.57 2.67 -0.05; Co 6.33 6.25 -0.02; Co 0.00 8.02 -0.06; Co 5.02 9.80 -0.02; Co 8.14 0.82 1.95; Co 5.67 8.02 2.02; Co 7.65 6.75 2.13; Co 3.70 9.30 2.13; Co 1.21 8.45 2.11"}}], "denser_layers": "The search stopped at our limit of 24 copies a nm². The last rows may lie past any real saturation.", "unevenness": "In rev-vdW-DF2 these counts lie above patches of a thinner and a denser layer: 9 (2.13 eV a cell), 12 (3.15 eV a cell), 15 (3.83 eV a cell), 18 (3.57 eV a cell), 21 (3.43 eV a cell), 24 (2.21 eV a cell). Either the copies gather into islands, or the denser layer rebuilds the face, or the cell or the search missed a lower arrangement.", "whether_the_methods_agree_on_further_copies": {"margin_eV": 0.05, "on_each_member's_sign": {"agree": 4, "disagree": 0}, "on_each_pair's_order": {"agree": 5, "disagree": 1}}, "doubts": ["Some of these results are doubtful; see the notes after them."], "notes_on_the_results": {"doubts": ["The layer of 12 has a moment in r²SCAN+rVV10 that differs from rev-vdW-DF2's by over 2 μB, so that energy may include the slab's own magnetism.", "The layer of 15 has a moment in r²SCAN+rVV10 that differs from rev-vdW-DF2's by over 2 μB, so that energy may include the slab's own magnetism.", "The layer of 18 has a moment in r²SCAN+rVV10 that differs from rev-vdW-DF2's by over 2 μB, so that energy may include the slab's own magnetism.", "The layer of 21 has a moment in r²SCAN+rVV10 that differs from rev-vdW-DF2's by over 2 μB, so that energy may include the slab's own magnetism.", "The layer of 24 has a moment in r²SCAN+rVV10 that differs from rev-vdW-DF2's by over 2 μB, so that energy may include the slab's own magnetism.", "The layer of 29 has a moment in r²SCAN+rVV10 that differs from rev-vdW-DF2's by over 2 μB, so that energy may include the slab's own magnetism.", "With 12, 18, 24 in the cell, atoms of the slab move by up to 1.0 Å, which the listed structures don't show. So those energies include a lifting of atoms or a rebuilding of the face, which wasn't searched for itself. They can lie several eV a cell above the lowest, so no further copy's energy is listed between such a row and the next."]}, "run_times": ["a search for a fragment's layers with the learned potential PET-MAD (119 atoms): 4,674 s on 16 vCPUs (Intel Xeon).", "anneals by molecular dynamics, and relaxations with a learned potential, and not DFT, 10 runs (91 to 119 atoms): 88 to 157 s each on one shared H100.", "relaxations with a learned potential, and not DFT, 10 runs (91 to 119 atoms): 1 to 2 s each on one shared H100.", "rev-vdW-DF2 relaxation of a slab in our DFT code, 37 runs (90 to 119 atoms): 25 to 799 s each on 16 vCPUs (AMD EPYC, Intel Xeon).", "rev-vdW-DF2 single point on a slab in our DFT code, with a search for lower electronic states, 6 runs (90 to 99 atoms): 28 to 691 s each on 16 vCPUs (AMD EPYC, Intel Xeon).", "r²SCAN+rVV10 single point on a slab in our DFT code, with a search for lower electronic states, 8 runs (90 to 99 atoms): 141 to 2,401 s each on 16 vCPUs (AMD EPYC, Intel Xeon).", "optB88-vdW single point on a slab in our DFT code, with a search for lower electronic states, 5 runs (90 to 99 atoms): 36 to 248 s each on 16 vCPUs (AMD EPYC, Intel Xeon).", "RPBE single point on a slab in our DFT code, with a search for lower electronic states, 5 runs (90 to 99 atoms): 30 to 311 s each on 16 vCPUs (AMD EPYC, Intel Xeon).", "rev-vdW-DF2 force constants of an adsorbate by finite differences in our DFT code, 10 runs (91 to 119 atoms): 98 to 1,104 s each on 16 vCPUs (AMD EPYC, Intel Xeon).", "rev-vdW-DF2 single point on a slab in our DFT code, with a search for lower electronic states, 6 runs (102 to 119 atoms): 139 to 514 s each on 32 vCPUs (AMD EPYC, Intel Xeon).", "r²SCAN+rVV10 single point on a slab in our DFT code, with a search for lower electronic states, 6 runs (102 to 119 atoms): 381 to 2,116 s each on 32 vCPUs (AMD EPYC, Intel Xeon).", "optB88-vdW single point on a slab in our DFT code, with a search for lower electronic states, 6 runs (102 to 119 atoms): 214 to 441 s each on 32 vCPUs (AMD EPYC).", "RPBE single point on a slab in our DFT code, with a search for lower electronic states, 6 runs (102 to 119 atoms): 126 to 290 s each on 32 vCPUs (AMD EPYC, Intel Xeon)."]}